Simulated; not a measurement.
{"subject": "a clean grain boundary", "material": "Ta (bcc)", "boundary": "Σ9 (7 7 10)/(-1 -1 14)[1-10] asymmetric tilt boundary", "method": "Plane-wave PAW DFT in our DFT code, at 0 K, without vibrations or spin–orbit coupling. The cell is a periodic bicrystal of 232 atoms, with two equivalent boundaries about 14 Å apart. r²SCAN relaxed its atoms (to 0.01 eV/Å, from a shaken start in place of the program's test for saddles) and its third vector, with the other two held at r²SCAN's bulk lattice. The boundary's energy is the bicrystal's excess over the perfect crystal, on the same k-points in the plane. The work of separation is the energy to part one boundary into two faces in the same repeat, so it has no plastic work and no larger reconstruction. The faces are as the cut leaves them, and may keep part of the boundary. r²SCAN relaxed the faces on a coarser mesh, and their energy is on the bicrystal's. The values in PBEsol and RPBE are single points on r²SCAN's structures, scaled evenly to each method's own bulk volume. The bicrystal's mesh has 24 k-points, a Gaussian smearing of 0.15 eV is extrapolated to none, and the smooth cutoff's middle is 450 eV in r²SCAN, 450 eV in PBEsol and 450 eV in RPBE. The search for lower electronic states was on for these energies.", "search": "Potentials only proposed the structures. 4,615 trials, many with annealing, varied the grains' slide and the boundary's number of atoms, in repeats of up to 2 coincidence cells. Most ran on the learned potential NEP89, and the learned potential PET-MAD ranked the best. The first two searches, which were independent, ended on the same energy. r²SCAN relaxed 8 candidates, and this is the lowest that ended soundly, or the simplest within 0.003 J/m² plus 0.7% of it. The cut is the weakest that the potential found among 150 flat and wavy ones, with the two weakest compared in r²SCAN.", "lab_check": "This sort missed its lab check, of clean boundaries in metals. The median of three of our higher-energy boundaries stood for a polycrystal. The energies were measured hot, and ours are at 0 K. Works of separation are unchecked.", "our_tests": "These are of samples from all our crystals. Of 62 boundaries searched again, about three times as long and from other seeds, 4 fell by 3 to 5% in energy and no other by over 1%. In 30, grains 1.7 times as thick changed the energy by 1.3% on average (at most 6.5%), and the excess volume by 0.03 Å (10% of its mean). Relaxing 13 again, with no symmetry and the program's own tolerances and test for saddles, left 12 within 0.5%, while one grain of the other transformed. On six, VASP's r²SCAN was within 3% of our DFT code's in the work of separation, and in the energy within 4%, or 0.003 J/m² for a twin of 0.02.", "doubts": ["Some of these results are doubtful; see the notes after them."], "geometry": {"disorientation_deg": 38.9, "lower_grain's_directions": {"x": "[1-10]", "y": "[55-7]"}, "r²SCAN_lattice_constants_A": [3.305, 3.305, 3.305], "in_series": ["the misorientation of the (114) twin, on other planes through [1-10], at 25.2° (the plane's inclination to (114))"]}, "boundary_energy_J_m2": {"r²SCAN": 1.433, "PBEsol": 1.503, "RPBE": 1.318}, "work_of_separation_J_m2": {"r²SCAN": 4.5, "PBEsol": 4.57, "RPBE": 3.85}, "agreement": "The methods agree on the sign of the boundary's energy, and span 13% of r²SCAN's value. The methods agree on the sign of the work of separation, and span 16% of r²SCAN's value.", "r²SCAN_plain_faces": {"about": "r²SCAN relaxed the perfect crystal's slab, 14 Å thick or more and in its smallest repeat, at the flat cut on this plane that the potential found weakest. Where the grains' planes differ, it's the mean of their two slabs. The work to those faces is the work of that cleaving less the boundary's energy.", "work_of_cleaving_the_perfect_crystal_J_m2": 5.75, "work_of_separation_to_those_faces_J_m2": 4.32}, "r²SCAN_form": {"about": "A bond joins atoms within 3.99 Å. An atom is disturbed if its nearest shells, of twelve or more atoms, lie, as a root mean square, over a tenth of the shortest bond from their places in either grain. A hole's radius is the distance from its middle to the nearest nucleus. Counts are for one boundary.", "excess_volume_A3_per_A2": 0.27, "repeat_in_coincidence_cells": 2, "repeat's_area_A2": 153.7, "the_boundary's_plane_is": "no mirror or glide plane", "disturbed_atoms_per_nm2": 43.6, "net_bonds_missing_per_nm2": 9.1, "bonds_cut_in_separation_per_nm2": 56.6, "shortest_distances_A": {"bicrystal": {"Ta–Ta": 2.58}, "bulk": {"Ta–Ta": 2.86}}, "roomiest_hole's_radius_A": {"bicrystal": 2.19, "bulk": 1.85}}, "r²SCAN_sites": {"about": "The 12 most disturbed of the boundary's unlike sites, and then the bulk's.", "columns": ["element", "height_over_the_boundary_A", "in_each_repeat", "bonds", "shortest_bond_A", "mean_bond_A", "voronoi_volume_A3", "bader_charge_e"], "rows": [["Ta", 0.46, 2, 12, 2.75, 2.92, 17.2, -0.17], ["Ta", -0.8, 2, 14, 2.72, 3.08, 18.4, 0.01], ["Ta", -1.79, 2, 15, 2.84, 3.21, 20.5, 0.2], ["Ta", 0.27, 2, 15, 2.8, 3.18, 19.8, 0.18], ["Ta", 0.91, 1, 12, 2.74, 2.92, 17.3, -0.14], ["Ta", 2.72, 1, 14, 2.68, 3.11, 19.4, 0.11], ["Ta", -1.18, 1, 12, 2.77, 2.92, 17.3, -0.18], ["Ta", -0.64, 1, 12, 2.8, 2.89, 16.8, -0.19], ["Ta", 1.52, 2, 12, 2.71, 2.95, 17.5, -0.27], ["Ta", 0.94, 2, 14, 2.74, 3.12, 18.8, 0.05], ["Ta", -0.02, 1, 13, 2.65, 3.0, 17.5, -0.08], ["Ta", -1.55, 1, 11, 2.59, 2.96, 18.6, -0.25], ["Ta", "bulk", null, 14, 2.86, 3.05, 18.0, 0.0]]}, "r²SCAN_other_forms": [{"repeat_in_coincidence_cells": 2, "boundary_energy_J_m2": 1.46, "excess_volume_A3_per_A2": 0.24}, {"repeat_in_coincidence_cells": 2, "boundary_energy_J_m2": 1.525, "excess_volume_A3_per_A2": 0.22}], "r²SCAN_structure": {"about": "The relaxed bicrystal, in Cartesian Å. One boundary lies at z = 13.89, and the other at about -1.", "cell": [[9.347, 0.0, 0.0], [4.674, 16.441, 0.0], [-2.334, -6.423, 27.777]], "atoms": ["Ta 7.01 12.58 0.31", "Ta 9.47 4.33 0.49", "Ta 4.53 4.34 0.50", "Ta 11.69 11.13 0.68", "Ta 11.68 13.95 0.73", "Ta 8.78 10.26 0.92", "Ta 5.26 10.26 0.93", "Ta 9.47 7.32 0.98", "Ta 4.55 7.34 0.99", "Ta 7.01 0.46 1.04", "Ta 2.34 0.60 1.08", "Ta 7.00 5.90 1.47", "Ta 2.33 3.28 1.60", "Ta 7.01 3.11 1.73", "Ta 4.65 12.90 1.89", "Ta 9.37 12.90 1.89", "Ta 2.33 6.02 2.04", "Ta 4.56 15.82 2.35", "Ta 9.46 15.82 2.35", "Ta 11.68 8.87 2.57", "Ta 7.01 8.72 2.59", "Ta 4.61 2.14 2.73", "Ta 9.41 2.14 2.73", "Ta 7.01 14.49 2.78", "Ta 7.01 11.60 2.98", "Ta 11.69 11.81 3.18", "Ta 9.30 4.93 3.24", "Ta 4.72 4.94 3.25", "Ta 11.69 14.54 3.54", "Ta 9.36 7.70 3.73", "Ta 4.66 7.70 3.74", "Ta 2.34 0.88 3.93", "Ta 7.01 0.95 3.97", "Ta 9.35 10.51 4.08", "Ta 4.68 10.51 4.08", "Ta 2.34 3.74 4.42", "Ta 7.01 3.73 4.43", "Ta 4.74 13.39 4.65", "Ta 9.28 13.39 4.65", "Ta 7.01 6.55 4.81", "Ta 2.33 6.56 4.88", "Ta -0.02 -0.22 5.11", "Ta 4.69 -0.22 5.11", "Ta 7.01 9.39 5.33", "Ta 11.69 9.39 5.36", "Ta 9.34 2.58 5.58", "Ta 4.68 2.58 5.58", "Ta 7.01 12.14 5.80", "Ta 11.69 12.22 5.85", "Ta 4.68 5.39 6.08", "Ta 9.34 5.39 6.08", "Ta 7.01 14.99 6.13", "Ta 7.01 -1.38 6.30", "Ta 9.34 8.22 6.51", "Ta 4.68 8.22 6.51", "Ta 2.34 1.38 6.71", "Ta 7.01 1.45 6.89", "Ta 4.68 11.05 6.94", "Ta 9.34 11.05 6.94", "Ta 2.34 4.22 7.17", "Ta 7.01 4.30 7.22", "Ta 4.68 13.86 7.43", "Ta 9.34 13.86 7.44", "Ta 2.34 7.05 7.66", "Ta 7.01 7.05 7.69", "Ta 4.66 0.22 7.91", "Ta 0.02 0.22 7.91", "Ta 11.69 9.89 8.14", "Ta 7.01 9.89 8.21", "Ta 9.28 3.05 8.37", "Ta 4.74 3.05 8.36", "Ta 7.01 12.71 8.59", "Ta 11.69 12.70 8.59", "Ta 9.34 5.93 8.93", "Ta 4.68 5.93 8.94", "Ta 2.34 -0.95 9.04", "Ta 7.01 -0.88 9.09", "Ta 9.36 8.74 9.28", "Ta 4.66 8.74 9.28", "Ta 2.34 1.90 9.48", "Ta 9.31 11.51 9.77", "Ta 4.72 11.51 9.77", "Ta 2.33 4.63 9.84", "Ta 7.01 4.84 10.04", "Ta 7.01 1.95 10.24", "Ta -0.06 -2.14 10.28", "Ta 4.74 -2.14 10.29", "Ta 7.01 7.72 10.43", "Ta 2.34 7.57 10.45", "Ta 4.56 0.62 10.66", "Ta 0.11 0.62 10.67", "Ta 11.69 10.43 10.98", "Ta 4.65 3.54 11.12", "Ta 9.37 3.54 11.12", "Ta 7.01 13.33 11.29", "Ta 11.69 13.16 11.42", "Ta 7.02 10.54 11.55", "Ta 7.01 -0.60 11.94", "Ta 2.34 -0.46 11.98", "Ta 9.48 9.10 12.02", "Ta 4.55 9.12 12.04", "Ta 8.76 6.18 12.09", "Ta 5.24 6.18 12.10", "Ta 2.34 2.49 12.28", "Ta 2.33 5.31 12.34", "Ta 9.49 12.10 12.52", "Ta 4.55 12.11 12.52", "Ta 7.01 3.86 12.71", "Ta 5.44 1.48 13.09", "Ta 8.58 1.48 13.09", "Ta 7.01 8.09 13.25", "Ta 2.34 8.04 13.26", "Ta 0.11 -1.38 13.55", "Ta 4.56 -1.39 13.55", "Ta 7.03 12.73 13.87", "Ta 9.58 3.88 14.16", "Ta 4.44 3.86 14.16", "Ta 11.71 10.71 14.24", "Ta 7.02 -2.88 14.28", "Ta 8.44 10.23 14.35", "Ta 5.62 10.25 14.35", "Ta 2.32 0.94 14.35", "Ta 7.01 5.72 14.77", "Ta 7.00 -0.19 14.79", "Ta 9.45 7.64 14.82", "Ta 4.58 7.68 14.83", "Ta 2.34 5.68 14.94", "Ta 9.39 12.58 15.40", "Ta 4.66 12.60 15.41", "Ta 7.01 2.90 15.52", "Ta 2.34 -1.50 15.60", "Ta 4.67 0.99 15.77", "Ta 9.34 1.00 15.78", "Ta 2.34 3.10 16.14", "Ta 7.02 8.21 16.32", "Ta 4.71 5.46 16.43", "Ta 9.31 5.46 16.45", "Ta 2.33 7.89 16.61", "Ta 7.03 11.71 16.61", "Ta -0.56 -1.62 16.85", "Ta 4.47 10.04 16.85", "Ta 5.21 -1.62 16.85", "Ta 9.56 10.03 16.86", "Ta 11.68 12.29 17.01", "Ta 2.34 0.59 17.41", "Ta 7.00 0.67 17.48", "Ta 4.74 2.99 17.68", "Ta 9.29 2.99 17.69", "Ta 7.00 5.30 17.90", "Ta 2.35 5.28 18.01", "Ta 4.70 7.61 18.19", "Ta 9.32 7.62 18.23", "Ta 7.02 9.88 18.57", "Ta 2.37 -2.03 18.59", "Ta 0.03 -4.14 18.59", "Ta 11.68 9.93 18.61", "Ta 4.66 -4.16 18.65", "Ta 6.99 -1.92 18.96", "Ta 0.01 0.42 18.99", "Ta 4.67 0.41 19.03", "Ta 2.34 2.74 19.32", "Ta 7.01 2.78 19.34", "Ta 9.34 5.11 19.59", "Ta 4.69 5.09 19.60", "Ta 7.01 7.46 19.85", "Ta 2.34 7.42 19.87", "Ta 4.67 9.73 20.10", "Ta 9.36 9.82 20.20", "Ta 2.36 -4.37 20.28", "Ta 7.00 -4.36 20.36", "Ta 0.02 -2.07 20.43", "Ta 4.66 -2.06 20.52", "Ta 2.33 0.20 20.60", "Ta 7.02 0.29 20.69", "Ta 9.35 2.60 20.92", "Ta 4.68 2.56 20.94", "Ta 7.00 4.93 21.19", "Ta 2.35 4.91 21.21", "Ta 4.68 7.23 21.46", "Ta 9.34 7.28 21.48", "Ta 7.02 9.61 21.76", "Ta 2.33 9.60 21.81", "Ta 0.02 -4.51 21.83", "Ta 2.35 -2.26 22.15", "Ta 0.01 0.08 22.18", "Ta 6.98 -2.28 22.20", "Ta 4.65 -4.40 22.20", "Ta 4.67 0.14 22.22", "Ta 2.37 2.40 22.56", "Ta 6.99 2.40 22.60", "Ta 9.34 4.73 22.78", "Ta 4.69 4.72 22.89", "Ta 2.40 7.03 23.10", "Ta 6.95 7.03 23.11", "Ta 4.69 9.35 23.31", "Ta 9.34 9.43 23.39", "Ta 0.00 -2.27 23.78", "Ta 2.13 -0.01 23.93", "Ta 1.81 -4.80 23.94", "Ta -1.77 -4.81 23.95", "Ta 7.21 -0.02 23.95", "Ta 4.65 -1.69 24.18", "Ta 9.36 2.12 24.19", "Ta 2.38 4.56 24.34", "Ta 6.97 4.56 24.36", "Ta 4.67 1.81 24.47", "Ta 9.35 6.92 24.65", "Ta 2.35 9.02 25.01", "Ta 7.02 9.03 25.02", "Ta 4.67 -4.92 25.19", "Ta 4.68 7.11 25.27", "Ta 7.03 -2.58 25.38", "Ta 2.30 -2.56 25.39", "Ta 9.34 4.34 25.85", "Ta 7.11 2.34 25.96", "Ta 2.24 2.38 25.98", "Ta 4.68 10.21 26.00", "Ta 4.67 4.30 26.03", "Ta 9.36 9.08 26.44", "Ta 6.07 -0.23 26.44", "Ta 3.25 -0.21 26.45", "Ta 0.00 -3.55 26.52", "Ta -0.02 -0.69 26.55", "Ta 7.25 6.15 26.64", "Ta 2.11 6.14 26.64", "Ta 4.66 -2.71 26.92", "Ta 2.46 -5.04 27.25", "Ta 6.90 -5.04 27.25", "Ta 9.35 1.97 27.54", "Ta 4.67 1.93 27.54", "Ta 3.11 8.53 27.70", "Ta 6.25 8.53 27.71"]}, "notes_on_the_results": {"doubts": ["With all its atoms free, the cleaved cell's thin grains or its second boundary changed, and r²SCAN's work of separation was 4.48 J/m². So the half of it around that boundary was held, which can leave the work a few per cent high.", "On the final mesh the cleaved cell has a force of 0.8 eV/Å left, counting its held atoms.", "The grains are distorted even in their middles (an atom's neighbours lie up to 0.21 Å from their places), so the two boundaries interact. ", "Its other forms may differ from it only in their grains' thickness.", "In r²SCAN the cleaved cell is spin-polarised."]}, "run_times": ["search for the boundary's low forms, on the learned potential NEP89 (in LAMMPS) and the learned potential PET-MAD, 2 runs: 1,177 to 1,206 s each on 16 vCPUs (Intel Xeon).", "r²SCAN relaxation of the bulk, in our DFT code (1 atoms): 16 s on 16 vCPUs (AMD EPYC).", "r²SCAN relaxation of one form of the boundary, with single points of it and of the perfect crystal, in our DFT code, 4 runs (224 to 232 atoms): 3,911 to 6,504 s each on 32 vCPUs (Intel Xeon).", "r²SCAN relaxation of one form of the boundary, with single points of it and of the perfect crystal, in our DFT code, 3 runs (112 to 115 atoms): 1,737 to 3,525 s each on 16 vCPUs (Intel Xeon).", "r²SCAN relaxation of one form of the boundary, with single points of it and of the perfect crystal, in our DFT code (228 atoms): 80 s on one H100.", "r²SCAN single points of the bicrystal and the perfect crystal, in our DFT code, 3 runs (224 to 232 atoms): 217 to 284 s each on one H100.", "search for the weakest cut, on the learned potential PET-MAD, 2 runs (232 atoms): 345 to 590 s each on 16 vCPUs (AMD EPYC).", "r²SCAN relaxation and single point of the cleaved cell, in our DFT code, 6 runs (60 to 232 atoms): 58 to 1,068 s each on one H100.", "PBEsol relaxation of the bulk, in our DFT code (1 atoms): 15 s on 16 vCPUs (AMD EPYC).", "PBEsol single points of the bicrystal and the perfect crystal, in our DFT code (232 atoms): 147 s on one H100.", "PBEsol single point of the cleaved cell, in our DFT code (232 atoms): 146 s on one H100.", "RPBE relaxation of the bulk, in our DFT code (1 atoms): 19 s on 16 vCPUs (AMD EPYC).", "RPBE single points of the bicrystal and the perfect crystal, in our DFT code (232 atoms): 213 s on one H100.", "RPBE single point of the cleaved cell, in our DFT code (232 atoms): 145 s on one H100.", "search for the perfect crystal's weakest flat cut, on the learned potential PET-MAD (60 atoms): 38 s on 8 vCPUs (AMD EPYC)."]}